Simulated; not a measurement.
{"formula": "NiB", "space_group": "Cmcm", "property": "relaxed structure and ground state", "method": {"name": "rVV10", "program": "VASP 6.6.1", "in_general": "The crystal is relaxed with density functional theory in VASP, a plane-wave PAW code, using rVV10, a nonlocal van der Waals functional, with spin. DFT starts from a learned potential's guess (PET-MAD or PET-OMat) where that lies near the starting structure, and from the starting structure too where the guess goes far. A few collinear magnetic orders are tried wherever a moment survives, and the relaxation keeps the starting symmetry unless such an order lowers it. All this is at 0 K, for perfectly ordered crystals, without zero-point energy, spin–orbit coupling or a Hubbard U. VASP gives the energies, forces and stresses, and our own optimiser moves the atoms and the cell, with the stress corrected for the finite cutoff."}, "structure": {"cell": {"a": 2.972, "b": 7.383, "c": 2.985}, "sites": [["Ni", "4c", 0, 0.1471, 0.25], ["B", "4c", 0, 0.4338, 0.25]], "relaxed_in": "rVV10", "starting_structure": "a measured one from the Crystallography Open Database", "before_relaxation": {"space_group": "Cmcm", "cell": {"a": 2.925, "b": 7.396, "c": 2.966}, "sites": [["Ni", "4c", 0, 0.146, 0.25], ["B", "4c", 0, 0.44, 0.25]]}}, "values": {"volume_Å3_per_atom": 8.19, "density_g_per_cm3": 7.05, "formation_energy_eV_per_atom": -0.17, "band_gap_eV": 0.0, "magnetic_order": "none"}, "measured": ["Measured at an unlisted temperature: a = 2.925 Å, b = 7.396 Å and c = 2.966 Å (Wyckoff, Crystal Structures, volume 1, 1963; COD 9008947). The relaxed volume is 2.1% larger. In the measured cell, the relaxed fractional coordinates put every atom within 0.05 Å of its measured place."], "notes_on_the_results": {"notes": ["Relaxed NiB: space group Cmcm, 4 atoms in the primitive cell, 8.19 Å³ per atom, 7.05 g/cm³", "Neighbours: Ni has 7 B (1 at 2.12, 2 at 2.17 and 4 at 2.19 Å) and 6 Ni (4 at 2.60 and 2 at 2.64 Å). B has 2 B at 1.78 Å (114° apart) and 7 Ni (1 at 2.12, 2 at 2.17 and 4 at 2.19 Å).", "Formation energy: −0.170 eV per atom, from ferromagnetic fcc Ni (space group Fm-3m) and α-rhombohedral B (space group R-3m).", "Magnetism: no moments. No lower state came from starting with parallel spins.", "Band gap (rVV10): none, so it is a metal. Its electrons could fill whole bands, but these overlap the next by at least 1.87 eV. The density of states at the Fermi level, averaged over about 0.1 eV, is 0.28 per eV per atom."]}, "run_times": {"this_calculation": ["VASP, rVV10 single point, 4 runs (4 atoms, light settings): from 19 s (864 k-points) to 39 s (864 k-points, spin-polarised) on 16 vCPUs, summing to 1.8 min.", "The learned potential PET-OMat, finite-difference Hessian to precondition DFT's relaxation, 2 runs (4 atoms): 6 to 7 s each on 4 vCPUs (AMD EPYC).", "VASP, rVV10 relaxation, 2 runs (4 atoms): 85 s (560 k-points, 4 steps) and 3.1 min (3,240 k-points, 3 steps) on 16 vCPUs (Intel Xeon).", "VASP, rVV10 single point with band energies (4 atoms, 1,440 k-points, bands at 518 k-points): 48 s on 16 vCPUs (Intel Xeon).", "Together these used 1.9 vCPU-hours."]}}